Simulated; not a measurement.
{"formula": "Mg5CdS6", "space_group": "C2/m", "property": "relaxed structure and formation energy", "method": {"name": "r²SCAN", "program": "dft", "known_error": "On compounds other than oxides and halides in our tests, it missed measured formation enthalpies by 0.06 eV per atom and volumes by 1.6% on average. Its competing phases and elements may have used one too. Put on one zero, their energies agreed within 0.13 meV per atom in nine of ten, but about one magnetic run in fifty ended in another state."}, "notes": ["A learned potential took the relaxation's first steps, and DFT finished it. No distortion of lower symmetry was looked for, except any that an order of spins or orbitals brings, so the crystal may be unstable against one.", "The hull is built from a list of measured and predicted phases of these elements, in the same method. Most of those were relaxed by a learned potential and then loosely by DFT, which in a few left the potential's cell as it was.", "A label such as Mg1 counts that element's sites, in the structure's order.", "The formation energy is relative to hcp Mg, hcp Cd and orthorhombic S₈.", "Our list of phases has no other structure of this formula, so none was compared.", "The gap in r²SCAN is typically 20 to 30% too narrow, by our tests."], "values": {"formation_energy_eV_per_atom": -1.506, "energy_above_hull_meV_per_atom": 26, "cohesive_energy_eV_per_atom": 3.79, "band_gap_eV": 2.65, "gap_is_direct": false, "least_direct_gap_eV": 2.67, "density_g_per_cm3": 3.26, "volume_Å3_per_atom": 18.12, "magnetic_order": "none", "dimensions_of_bonding": 3, "is_polar": false, "nearest_neighbours_Å": {"Mg–S": 2.56, "Cd–S": 2.68}, "neighbours": {"Mg1": "6 S (2 at 2.56 and 4 at 2.63 Å) [MgS₆ octahedron]", "Mg2": "6 S (2 at 2.59, 2 at 2.61 and 2 at 2.64 Å) [MgS₆ octahedron]", "Mg3": "6 S (2 at 2.61, 2 at 2.62 and 2 at 2.63 Å) [MgS₆ octahedron]", "Cd": "6 S (4 at 2.68 and 2 at 2.69 Å) [CdS₆ octahedron]", "S1": "5 Mg (1 at 2.56, 2 at 2.61 and 2 at 2.63 Å) and 1 Cd at 2.69 Å", "S2": "5 Mg at 2.59 to 2.64 Å and 1 Cd at 2.68 Å"}, "shortest_distances_of_other_pairs_Å": {"Mg–Mg": 3.68, "Mg–Cd": 3.71}, "lowest_mixture_of_other_formulas": [{"formula": "MgS", "space_group": "Fm-3m", "share_of_atoms": 0.833, "formation_energy_eV_per_atom": -1.677, "structure_is_from": "the Materials Project"}, {"formula": "CdS", "space_group": "P6_3mc", "share_of_atoms": 0.167, "formation_energy_eV_per_atom": -0.81, "structure_is_from": "the Materials Project"}], "energy_above_that_mixture_meV_per_atom": 26}, "structure": {"cell": {"a": 6.436, "b": 11.143, "c": 6.434, "beta": 109.52}, "sites": [["Mg", "2a", 0, 0, 0], ["Mg", "4g", 0, 0.3349, 0], ["Mg", "4h", 0, 0.1674, 0.5], ["Cd", "2d", 0, 0.5, 0.5], ["S", "4i", 0.244, 0, 0.7561], ["S", "8j", 0.2448, 0.1704, 0.2466]], "relaxed_in": "r²SCAN", "before_relaxation": {"source": "a calculated one from the Alexandria database", "space_group": "C2/m", "cell": {"a": 6.468, "b": 11.207, "c": 6.465, "beta": 109.66}, "sites": [["Mg", "2a", 0, 0, 0], ["Mg", "4g", 0, 0.3355, 0], ["Mg", "4h", 0, 0.1674, 0.5], ["Cd", "2d", 0, 0.5, 0.5], ["S", "4i", 0.2433, 0, 0.7566], ["S", "8j", 0.2445, 0.1708, 0.2464]]}}, "notes_on_the_results": {"notes": ["Through their 6 S, Mg1 and Mg2 each share edges with 10 Mg and 2 Cd, and corners with 4 Mg (Mg–S–Mg 177 to 178°) and 2 Cd. Through its 6 S, Mg3 shares edges with 9 Mg and 3 Cd, and corners with 6 Mg (Mg–S–Mg 177 to 178°). Through its 6 S, Cd shares edges with 12 Mg, and corners with 6 Mg.", "The relaxed crystal is itself among the listed phases, one from Alexandria.", "No moments survive from a start with parallel spins.", "The band gap is indirect, from the zone-boundary point k = (0, 1, 0) to the zone-boundary point k = (0.5, 0.5, −0.5). The least direct gap lies at the zone-boundary point k = (0, 1, 0). Here k is in the reciprocal axes of the conventional cell."]}, "run_times": {"relaxation_and_ground_state": ["The learned potential PET-MAD, first guess at the structure, which DFT may not use (12 atoms): 12 s on 4 vCPUs (Intel Xeon).", "r²SCAN single point, 2 runs (12 atoms): 11 s (36 k-points, spin-polarised) and 12 s (192 k-points) on 4 vCPUs (Intel Xeon 6975P-C).", "r²SCAN relaxation (12 atoms, 36 k-points, 4 steps): 10 s on 4 vCPUs (Intel Xeon 6975P-C).", "r²SCAN single point with band energies, 2 runs (12 atoms, 36 k-points): 7 s (bands at 42 k-points) and 50 s (bands at 118 k-points) on 4 vCPUs (AMD EPYC).", "Together these used 6.8 vCPU-minutes."]}}